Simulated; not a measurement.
{"formula": "Ag2SnSe3", "space_group": "Imm2", "property": "point defect", "of": {"defect": "Se on Sn's site"}, "method": {"name": "HSE06 supercell at one k-point, with the atoms held where r²SCAN+rVV10 left them after a search in PBEsol, and corrected for its size", "program": "VASP 6.6.1, with our DFT code for the band gap and the permittivities, and pydefect 0.10.1 for the correction", "known_error": "This sort of defect wasn't checked systematically, but donors' levels deeper than 0.1 eV were 0.3 eV from measured ones on average, and anion vacancies' 0.5 eV; those tests had no host whose gap r²SCAN closes."}, "notes": ["Charges from +2 to −2 were calculated, in a supercell of 48 atoms whose images lie 10.4 Å apart. There, at one mean-value k-point, away from Γ, VASP relaxed 16 defect structures with PBEsol, and then, with r²SCAN+rVV10, the best at each charge that the defect held. A relaxation stops, often at its first step in the second functional, once it is predicted to gain under 4 meV more in the first or 8 meV in the second, and that gain is counted. One that runs out of steps may have up to 50 meV left. The size correction (after Kumagai and Oba) uses a static permittivity of 10.0 to 13.0 by axis, from our DFT code's perturbation theory with r²SCAN. That functional gives this crystal next to no gap, so the permittivity is a rough one, from a coarse k-mesh that avoids the points of high symmetry, and with the response to a field in HSE06.", "Only the nearest neighbours are listed, so longer bonds may be left out.", "The values leave out spin–orbit coupling.", "The remaining notes are on the crystal's structure and ground state.", "r²SCAN+rVV10 puts Cu's and Ag's filled d levels too high, so such a compound's gap is typically 0.6 to 1.1 eV too narrow, and can close."], "caution": "Some of these results are doubtful; see the notes after them.", "values": {"host_band_gap_eV": 0.11, "stable_charges": [0], "transition_levels": []}, "structure": {"cell": {"a": 4.216, "b": 12.638, "c": 6.156}, "sites": [["Ag", "4d", 0, 0.3357, 0], ["Sn", "2a", 0, 0, 0.0338], ["Se", "2b", 0, 0.5, 0.2707], ["Se", "4d", 0, 0.1679, 0.2512]], "relaxed_in": "r²SCAN+rVV10", "starting_structure": "a calculated one from the Open Quantum Materials Database"}, "ground_state": {"method": "r²SCAN+rVV10", "program": "our DFT code", "energy_above_hull_meV_per_atom": 34, "magnetic_order": "none"}, "notes_on_the_results": {"notes": ["VASP then ran HSE06 on two of the defect's structures and on the perfect cell, with the atoms held. Those are the states that were stable in r²SCAN or might become so, and the hybrid hasn't tested any other charge. The valence-band top is the perfect cell's highest level, moved by r²SCAN's step from its k-point to the true top, and the gap of 0.1 eV is HSE06's by our DFT code.", "The defect is neutral at every Fermi level, with no level found in the gap. No positive state was found to be stable in the gap. No negative state was found to be stable in the gap (though the crossing (0/−1) lies only 0.42 eV inside the conduction band).", "Counting from the valence-band top, the study from r²SCAN+rVV10's energies, in the same gap, has no level in the gap.", "At a charge of 0, it has 2 Se at 2.35 Å, where Sn had 4 Se at 2.51 to 2.66 Å (of which 2 Se are now 2.99 Å away).", "In r²SCAN+rVV10 the crystal's bands meet or nearly do, so its step to the valence-band top is rough.", "The remaining notes are on the crystal's structure and ground state.", "Another structure of this formula, one built by analogy in space group Cc, lies 16 meV per atom below the crystal."]}, "run_times": {"this_property": ["Our DFT code, r²SCAN single point, 2 runs (6 atoms): 8 s (72 k-points) and 24 s (540 k-points) on 4 vCPUs (AMD EPYC).", "Our DFT code, r²SCAN single point with band energies, 2 runs (6 atoms, 320 k-points): 13 s (bands at 210 k-points) and 27 s (bands at 711 k-points) on 16 vCPUs (AMD EPYC).", "Our DFT code, r²SCAN single point with band energies, 3 runs (6 atoms): from 12 s (135 k-points, bands at 4 k-points) to 23 s (320 k-points, bands at 36 k-points) on 4 vCPUs (AMD EPYC), summing to 56 s.", "Our DFT code, HSE06 single point with band energies, 3 runs (6 atoms, 135 k-points): from 2.1 min (bands at 5 k-points) to 2.4 min (bands at 7 k-points) on 16 vCPUs (AMD EPYC), summing to 6.8 min.", "Our DFT code, HSE06 single point (6 atoms, 135 k-points): 65 s on 16 vCPUs (AMD EPYC).", "Our DFT code, r²SCAN DFPT permittivity and Born charges with their ground state, stopped by an error (6 atoms, 48 k-points): 79 s on 16 vCPUs (AMD EPYC).", "Our DFT code, HSE06 DFPT permittivity and Born charges with their ground state (6 atoms, 48 k-points): 24 min on 16 vCPUs (AMD EPYC).", "Our DFT code, r²SCAN DFPT Γ-point phonons with their ground state (6 atoms, 48 k-points): 8.5 min on 4 vCPUs (AMD EPYC).", "pydefect, finite-size charge corrections, 14 runs: 2 to 3 s each on 4 vCPUs, summing to 38 s.", "Its runs, timed or not, include those on the perfect crystal, and the semilocal search for the defect's structures."]}}